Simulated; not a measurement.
{"fragment": "Al(CH3CH(CH3)O)(C2H5)2", "formula": "AlC7H17O", "face": "Al₃Ti(110)", "about": "Part of a network of reactions for the thermal atomic layer deposition of Al3Ti on itself. The slab was cut from the crystal at rev-vdW-DF2's lattice (a = 3.833, c = 8.610 Å), and is 8.1 Å thick, with its lowest 57% of atoms held and Al outermost. In rev-vdW-DF2 it had the lowest surface energy of 23 endings of 9 low-index faces that aren't polar, each in its smallest cell, at chemical potentials midway between those of the film's equilibria with its two neighbouring solids. In rev-vdW-DF2's tests of this slab with Cl, CO and an adatom, a finer k-mesh than the energies' moved an energy of adsorption by up to 0.03 eV (1.9%), a wider cell (where the site was the same) by 0.007 eV (0.5%), and more held layers by 0.07 eV (4.5%), where the percentages are of those energies' mean size.", "method": "Plane-wave PAW DFT. rev-vdW-DF2 made the structures and vibrations, from starts that learned potentials proposed, and r²SCAN+rVV10, optB88-vdW and RPBE are single points on those structures. optB88-vdW is close kin to rev-vdW-DF2, so their agreement shows little, and RPBE has no dispersion, so it binds large fragments too weakly. A star marks what is adsorbed. Each fragment is alone in its cell on a clean face, where a film that grows is crowded and rough. Energies are electronic, with no zero-point energy unless they say so. The slab is Al66Ti18, with its lowest 48 atoms held, in a cell of 1.40 nm² by 27.5 Å, with a dipole correction. Its k-mesh is 2×2 shifted for structures and 3×3 shifted for energies, which are extrapolated from a Gaussian smearing of 0.2 eV. Each energy had a search for lower electronic states. rev-vdW-DF2's also tested for a magnet, and the other methods have spin only where it found one. Free molecules and solids were relaxed in rev-vdW-DF2 too, in cells and meshes of their own, and each method has one cutoff for them and the slab. Atoms count as bonded within 1.22 times the sum of their covalent radii plus 0.1 Å, and hollows of different stacking aren't told apart. Wavenumbers are with the slab held still, so by the reduced mass the stretch of a bond to one of its atoms is too low, by up to about half where that atom is much the lighter.", "search": "The learned potential PET-MAD relaxed 112 starts, which were made by docking it at random sites. It then tried 96 changes to the lowest. Another learned potential relaxed 144 more starts. DFT relaxed 5 of the proposed structures.", "known_errors": ["Against 9 binding energies of H, O and small molecules on Ru, Rh and Ir, derived from measurements, the mean absolute error was 0.33 eV (29% of the mean size) in rev-vdW-DF2, 0.49 (43%) in r²SCAN+rVV10, 0.33 (29%) in optB88-vdW and 0.29 (25%) in RPBE. In rev-vdW-DF2, all of them were too strong. RPBE's error is mostly that of NH₃ and two alkanes, which it binds too weakly or not at all. In rev-vdW-DF2, 7 differences between them of over 0.2 eV (0.61 on average) were 25% off, and 100% had the right sign. So rev-vdW-DF2 missed our pass mark (0.2 eV and 25%, with differences under 50% off and 85% right in sign). Trends between faces are barely tested. No measured case had a halogen, a precursor or a large ligand, or was on Mo or a compound.", "In all 26 whole reactions that were checked against tabulated enthalpies (of metal halides, carbonyls and RuO₄), all four methods put the way from the gaseous precursor to the film too far uphill, by a mean 1.6 to 1.9 eV a molecule (47% to 57% of the mean size). Their spread doesn't show this error, and how it's shared among the steps is unknown.", "A random 75 early fragments were searched again, about three times as hard and from another seed. In rev-vdW-DF2 that found a state over 0.1 eV lower (3% of a mean formation energy) in 6 of them, by at most 0.8 eV. The larger ones among them had had about 50 to 65 starts on PET-MAD, where later ones have 112."], "first_starts_that_became_something_else_on_PET-MAD": {"Al(CH3CH(CH3)O)(C2H5)* + C2H5*": 25, "Al(C2H5)2* + CH3CH(CH3)O*": 1}, "run_times": ["a search for a fragment's poses with the learned potential PET-MAD (110 atoms): 1,156 s on 16 vCPUs (AMD EPYC).", "relaxations with a learned potential, and not DFT (110 atoms): 42 s on one shared H100.", "rev-vdW-DF2 relaxation of a slab, 6 runs (84 to 110 atoms): 22 to 1,509 s each on 16 vCPUs (AMD EPYC, Intel Xeon).", "rev-vdW-DF2 single point on a slab, with a search for lower electronic states, 2 runs (84 atoms): 15 to 220 s each on 16 vCPUs (AMD EPYC).", "r²SCAN+rVV10 single point on a slab, with a search for lower electronic states (84 atoms): 85 s on 16 vCPUs (AMD EPYC).", "optB88-vdW single point on a slab, with a search for lower electronic states (84 atoms): 29 s on 16 vCPUs (AMD EPYC).", "RPBE single point on a slab, with a search for lower electronic states (84 atoms): 21 s on 16 vCPUs (AMD EPYC)."]}